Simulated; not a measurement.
{"formula": "La3YbCu2O8", "space_group": "P4mm", "property": "relaxed structure and formation energy", "method": {"name": "r²SCAN+U (U = 3 eV on Cu)", "program": "dft", "known_error": "On oxides, oxysalts and halides of mono- and divalent Cu in our tests, each left out of the fit of its elements' energies, it missed measured formation enthalpies by 0.02 eV per atom on average."}, "notes": ["A learned potential took the relaxation's first steps, and DFT finished it. No distortion of lower symmetry was looked for, except any that an order of spins or orbitals brings, so the crystal may be unstable against one.", "The hull is built from a list of measured and predicted phases of these elements, in the same method. Most of those were relaxed by a learned potential and then loosely by DFT, which in a few left the potential's cell as it was.", "The energies of the metals with a U, and of O₂, F₂ and Cl₂, each have a shift that is fitted to measured formation enthalpies.", "A label such as La1 counts that element's sites, in the structure's order.", "The formation energy is relative to double hcp La, fcc Yb, Cu's fitted energy and O₂'s fitted energy.", "Our list of phases has no other structure of this formula, so none was compared.", "r²SCAN binds trivalent Yb too weakly, by about 0.6 eV for each Yb atom beyond its usual error, and divalent YbCl₂ by 0.4, in our tests against measurement. It also puts Yb's filled 4f levels too high, which narrows the gap of a compound of divalent Yb or closes it.", "Its gap is called direct or indirect in the zone of the magnetic cell, which is twice as large as the crystal's primitive cell and folds its bands.", "Beside the open 4f shell of trivalent Ce, Eu or Yb, the gap in r²SCAN+U usually opens at the 4f levels, and was 4 to 8 times too narrow in our tests on five oxides.", "r²SCAN+U can choose the wrong magnetic order, or give one to a crystal that really has none."], "caution": "Some of these results are doubtful; see the notes after them.", "values": {"formation_energy_eV_per_atom": -2.874, "energy_above_hull_meV_per_atom": 29, "band_gap_eV": 0.62, "gap_is_direct": false, "least_direct_gap_eV": 0.83, "density_g_per_cm3": 7.31, "volume_Å3_per_atom": 13.72, "magnetic_order": "antiferromagnetic", "kind_of_order_is_decided_in_this_method": true, "net_moment_μB_per_formula_unit": 0.0, "dimensions_of_bonding": 3, "is_polar": true, "nearest_neighbours_Å": {"Cu–O": 1.97, "Yb–O": 2.26, "La–O": 2.36}, "neighbours": {"La1, La2 and La3": "8 O (4 at 2.36 and 4 at 2.72 to 2.73 Å) [LaO₈ cube]", "Yb": "8 O (4 at 2.26 and 4 at 2.59 Å) [YbO₈ cube]", "Cu1 and Cu2": "4 O at 1.97 Å [CuO₄ square]", "O1": "2 Cu at 1.97 Å (180° apart) and 4 La (2 at 2.72 and 2 at 2.73 Å)", "O2": "4 La at 2.36 Å", "O3": "2 Cu at 1.97 Å (177° apart), 2 Yb at 2.59 Å and 2 La at 2.73 Å", "O4": "2 Yb at 2.26 Å and 2 La at 2.36 Å"}, "shortest_distances_of_other_pairs_Å": {"Yb–Cu": 3.23, "La–Cu": 3.36, "La–Yb": 3.57, "La–La": 3.76, "Yb–Yb": 3.95, "Cu–Cu": 3.95}, "lowest_mixture_of_other_formulas": [{"formula": "La2CuO4", "space_group": "I4/mmm", "share_of_atoms": 0.75, "formation_energy_eV_per_atom": -2.946, "structure_is_from": "the Materials Project"}, {"formula": "Yb2O3", "space_group": "Ia-3", "share_of_atoms": 0.179, "formation_energy_eV_per_atom": -3.558, "structure_is_from": "the Materials Project"}, {"formula": "CuO", "space_group": "C2/c", "share_of_atoms": 0.071, "formation_energy_eV_per_atom": -0.813, "structure_is_from": "the Materials Project"}], "energy_above_that_mixture_meV_per_atom": 29}, "structure": {"cell": {"a": 3.947, "c": 12.324}, "sites": [["La", "1a", 0, 0, 0], ["La", "1a", 0, 0, 0.3048], ["La", "1b", 0.5, 0.5, 0.5153], ["Yb", "1b", 0.5, 0.5, 0.8053], ["Cu", "1a", 0, 0, 0.6727], ["Cu", "1b", 0.5, 0.5, 0.1528], ["O", "2c", 0.5, 0, 0.1526], ["O", "2c", 0.5, 0, 0.4101], ["O", "2c", 0.5, 0, 0.6688], ["O", "2c", 0.5, 0, 0.8948]], "relaxed_in": "r²SCAN+U (U = 3 eV on Cu)", "before_relaxation": {"source": "a guess, made by putting other elements into another crystal's structure, and relaxing or resizing it with learned potentials", "space_group": "P4mm", "cell": {"a": 3.935, "c": 12.339}, "sites": [["La", "1a", 0, 0, 0], ["La", "1a", 0, 0, 0.3038], ["La", "1b", 0.5, 0.5, 0.5143], ["Yb", "1b", 0.5, 0.5, 0.805], ["Cu", "1a", 0, 0, 0.6725], ["Cu", "1b", 0.5, 0.5, 0.1527], ["O", "2c", 0.5, 0, 0.1518], ["O", "2c", 0.5, 0, 0.4093], ["O", "2c", 0.5, 0, 0.6686], ["O", "2c", 0.5, 0, 0.8941]]}}, "notes_on_the_results": {"notes": ["Through its 8 O, La1 shares a face with 1 La, edges with 4 La, 4 Yb and 4 Cu, and corners with 4 La. Through its 8 O, La2 shares a face with 1 La, edges with 8 La and 4 Cu, and corners with 4 La. Through its 8 O, La3 shares a face with 1 Yb, edges with 8 La and 4 Cu, and corners with 4 Yb. Through its 8 O, Yb shares a face with 1 La, edges with 4 La, 4 Yb and 4 Cu, and corners with 4 La. Through its 4 O, Cu1 shares edges with 4 La and 4 Yb, and corners with 4 Cu (Cu–O–Cu 177°). Through its 4 O, Cu2 shares edges with 8 La, and corners with 4 Cu (Cu–O–Cu 180°).", "The relaxed crystal is itself among the listed phases, one built by analogy with a form of La₃NdCu₂O₈.", "Occupations of the d shells' natural orbitals, out of 1 for each spin, with U = 3 eV on Cu: Cu1, majority 1.00 × 3, 0.98, 0.97 and minority 1.00 × 3, 0.97, 0.44; Cu2, majority 1.00 × 3, 0.97 × 2 and minority 1.00 × 3, 0.97, 0.46.", "The electrons with a U may settle in several states, and this is the lowest that a search found in this cell.", "Its bands and formation energy have no values with spin–orbit coupling, since the run with it ended with other moments than the run without, which may or may not be the coupling's doing. In r²SCAN+U their gaps are 0.43 eV with it and 0.62 eV without it, on their own k-mesh."]}, "run_times": {"relaxation_and_ground_state": ["The learned potential PET-MAD, first guess at the structure, which DFT may not use (14 atoms): 16 s on 4 vCPUs (Intel Xeon).", "r²SCAN+U single point, 12 runs: from 63 s (14 atoms, 50 k-points, spin-polarised) to 5.3 min (14 atoms, 144 k-points, spin-polarised, light settings) on 4 vCPUs, summing to 40 min.", "r²SCAN+U single point, 12 runs (spin-polarised): from 40 s (28 atoms, 72 k-points, light settings) to 9.2 min (28 atoms, 100 k-points) on 16 vCPUs, summing to 35 min.", "r²SCAN+U search for the lowest filling of the orbitals, 3 runs (spin-polarised, light settings): from 83 s (14 atoms, 16 k-points) to 2.4 min (28 atoms, 8 k-points) on 4 vCPUs, summing to 5.3 min.", "r²SCAN+U relaxation, 6 runs (spin-polarised): from 3.5 min (14 atoms, 196 k-points, 7 steps) to 13 min (28 atoms, 64 k-points, 6 steps) on 16 vCPUs (Intel Xeon), summing to 43 min.", "r²SCAN+U single point with band energies, 5 runs (28 atoms, spin-polarised): from 3.6 min to 20 min (both of those: 100 k-points, bands at 96 k-points) on 16 vCPUs, summing to 53 min.", "r²SCAN+U single point with band energies (28 atoms, 100 k-points, bands at 96 k-points, spin-polarised): 5.8 min on 32 vCPUs (Intel Xeon).", "r²SCAN+U+SOC single point with band energies, 2 runs (28 atoms, 32 k-points, bands at 10 k-points): 44 to 65 min each on 16 vCPUs (Intel Xeon).", "Together these used 70 vCPU-hours."]}}